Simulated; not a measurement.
{"property": "local vibrational modes of a defect", "host": "bulk hexagonal BN", "formula": "BN", "defect": "B on a site of N paired with an interstitial H", "symbol": "B_N–H_i", "charge": "-1", "space_group_of_the_host": "P6_3/mmc", "series": ["Local modes of an interstitial H paired with another defect, in bulk hexagonal BN", "Local modes of B_N–H_i in bulk hexagonal BN, by charge", "Local modes of B_N–H_i(-1) across hosts"], "method": "Every value is calculated by DFT, and not measured, in the plane-wave PAW program VASP 6.6.1, and is in the meta-GGA r²SCAN unless it's under another method's name. The cell has 96 sites, on the measured lattice (Wyckoff, Crystal Structures, volume 1, 1963), with one mean-value k-point, a cutoff of 500 eV and the PAW files B_GW, H_GW and N_GW_new. Its charge has a uniform background, and its forces no correction for that. Each run began with a rough one in PBEsol, from neutral atoms, whose mismatch in charge can set off a BRMIX warning there. The form and spin that it starts from were the lowest at this charge in HSE06, in a search of many sites, shapes and spins in our DFT code, on an earlier build, in which this charge is stable for some Fermi levels. That leaves out states whose carrier spreads into the host's bands. Such a search misses a lower form in about 4% of cases. r²SCAN relaxed that start, and moved each light atom (H#2 and B#1) by ±0.02 Å along three axes. The other force constants began as the perfect supercell's in r²SCAN, with guessed springs for new bonds. Those that a local mode needs were then calculated, by further moves along it, until at least 95% of it lay along calculated moves. That analysis is by our own code. To compare methods, the screened hybrid HSE06 and the GGAs PBEsol and RPBE were each set to relax the defect in that cell, and to move it there along the highest of those modes, up to three (only the highest of a degenerate set), allowing for a small change in their shape. All keep that one lattice. Each method's own would change its values. A stretch's anharmonic levels solve Schrödinger's equation on r²SCAN's curve along that mode alone. That leaves out its coupling to bends, rotation and the neighbours' own motion, which matters most for H between two atoms or in a strong hydrogen bond. There is no dispersion term, spin–orbit coupling, temperature or zero-point expansion of the lattice.", "lab_check": "For modes of H, r²SCAN passed a check against 43 measured lines, mostly stretches, in Si, Ge, III–V and II–VI compounds and oxides. Taking the anharmonic fundamental where one is given, it was 3.3% off on average and 12% at worst, and its changes between defects in one host were 15% off, with the right sign in all 61 that were over 3%. Ten of those stretches have only a harmonic value, which was 5% too high on average. With the same anharmonic shifts, HSE06 was about 4% off (mostly too high), PBEsol 6% (mostly too low) and RPBE 3%. For modes of heavier atoms, r²SCAN passed a check against 45 measured lines in semiconductors, with none in an oxide. It found no mode for one. Its harmonic values of the rest were 2.0% off on average and 9% at worst, and its changes between defects in one host were 8% off, with the right sign in 269 of the 270 that were over 3%. HSE06 was about 2% off, and PBEsol and RPBE 3 to 4% too low. Over both H and heavier atoms, 45 isotope shifts were 4.6% off. Most of the measured lines were read in abstracts, reviews and tables, and no mode in a gap of the host's bands was among them.", "known_error": "In 95 defects in oxides, nitrides and other crystals with wide gaps, a cell of about twice this size changed local modes by 0.5% on average and 2.6% at most, but for one that relaxed otherwise. A 2×2×2 k-mesh changed those of about 120 defects by 0.2% on average and 3% at most. Harder PAW files at 950 eV changed 115 defects' modes by 0.5% on average and 7% at most. Moving every atom changed three defects' by at most 0.2%. A mode near a band's edge can count as local in one cell and not in another, and one can be missed if it's weakly localised, above all in a gap, or if it lies mostly on a displaced neighbour. Under 1,000 cm⁻¹ HSE06's values, which come from its forces, are now and then rough. ", "definitions": "A local mode here lies outside the perfect crystal's phonon bands (over 1% above their top, or in a gap and 2.5% clear of them), and has at least 30% of its kinetic energy on the light atoms and their neighbours. The defect's other atoms may have modes of their own, which are given apart, and only where they were calculated and lie over 2% above the bands. The point group is that of the atoms within about 3 Å of the defect, to 0.05 Å. Modes that it makes degenerate are given as one, at their mean, since the cell's shape and its k-points can split them, and can lower the point group too. Wavenumbers are harmonic unless they're called anharmonic, and are for each element's commonest isotope. Whether a mode shows in infrared absorption or Raman scattering isn't calculated. A light atom's force constants and own wavenumbers are with every other atom held, along its three principal axes, and aren't lines of a spectrum. Its quartiles are those of the wavenumbers among which its kinetic energy along that axis is shared once all atoms move. Inside the host's bands these are rough, since they rest mostly on the perfect crystal's force constants, and are no sharp lines. A small v is a vacancy.", "structure_in_r²SCAN": {"shape": "One B lies 0.56 Å from a 3-fold site of N, with 1 H at 1.21 Å and 3 B at 1.56 to 1.60 Å. One H lies between the sites, with 1 B at 1.21 Å. Those two atoms are 1.21 Å apart.", "point_group": "Cs", "atoms_Å": {"B#1": "0.000 0.000 0.000", "H#2": "0.005 -0.893 0.816", "B#3": "0.001 -1.493 -0.571", "B#4": "-1.333 0.739 -0.352", "B#5": "1.334 0.738 -0.354"}, "largest_force_left_eV/Å": 0.01}, "electrons_in_r²SCAN": {"net_spin_μB": 0, "least_gap_within_one_spin_at_the_k_point_eV": 3.36, "energies_of_other_net_spins_above_it_unrelaxed_eV": {"2 μB": 3.52}}, "top_of_the_host's_phonon_bands_in_r²SCAN": "1541 cm⁻¹, from the force constants of a perfect cell of 168 sites. Those lack the long-range field of the longest longitudinal optical waves, which may lie higher, or in a gap. Without that field a gap among the optical bands can also close, and a mode in it then isn't listed.", "local_modes": [{"r²SCAN_wavenumber_cm⁻¹": 2518, "degeneracy": 1, "lies": "63% above the host's phonon bands", "motion": "It mainly stretches B#1–H#2.", "shares_of_its_kinetic_energy": {"H#2": 0.92, "B#1": 0.08}, "moves_for_a_longest_of_1": {"B#1": "0.00 0.07 -0.06", "H#2": "0.00 -0.69 0.73"}, "changes_of_bonds_with_those_moves": {"B#1–H#2": 1.09, "H#2–B#3": 0.41}, "direction_of_H#2's_move": "43° from the c axis", "isotopes_in_r²SCAN": [{"change": "D in place of H at H#2", "wavenumber_cm⁻¹": 1863, "shift_cm⁻¹": -654.6, "ratio_of_H's_to_D's": 1.351}, {"change": "¹⁰B in place of ¹¹B at B#1", "wavenumber_cm⁻¹": 2528, "shift_cm⁻¹": 9.8}], "anharmonic_in_r²SCAN": {"fundamental_cm⁻¹": 2449, "change_from_the_harmonic_%": -2.7, "first_overtone_cm⁻¹": 4832, "fundamental_with_D_cm⁻¹": 1825, "ratio_of_H's_to_D's": 1.342, "change_in_B#1–H#2_in_Å_and_energy_in_eV": ["-0.305 1.725", "-0.153 0.325", "0.000 0.000", "0.153 0.202", "0.305 0.657", "0.458 1.228"]}, "by_method_cm⁻¹": {"r²SCAN": 2518, "HSE06": 2523, "PBEsol": 2436, "RPBE": 2487}, "methods'_range_as_%_of_their_mean": 3.5}], "light_atoms_in_r²SCAN": [{"atom": "H#2", "neighbours_Å": {"B#1": 1.21, "B#3": 1.511}, "angle_between_them_°": 71, "principal_axes": [{"axis": "0.00 -0.69 0.73", "force_constant_eV/Å²": 21.8, "own_wavenumber_cm⁻¹": 2426, "quartiles_cm⁻¹": [2520, 2520, 2520]}, {"axis": "-0.02 0.73 0.69", "force_constant_eV/Å²": 2.95, "own_wavenumber_cm⁻¹": 892, "quartiles_cm⁻¹": [870, 900, 900]}, {"axis": "1.00 0.02 0.01", "force_constant_eV/Å²": 2.11, "own_wavenumber_cm⁻¹": 755, "quartiles_cm⁻¹": [610, 830, 830]}], "harmonic_zero_point_energy_saved_by_D_meV": 72}, {"atom": "B#1", "neighbours_Å": {"H#2": 1.21, "B#4": 1.564, "B#5": 1.565, "B#3": 1.599}, "principal_axes": [{"axis": "0.15 -0.95 0.27", "force_constant_eV/Å²": 48.8, "own_wavenumber_cm⁻¹": 1098, "quartiles_cm⁻¹": [570, 970, 1220]}, {"axis": "-0.99 -0.15 0.04", "force_constant_eV/Å²": 47.7, "own_wavenumber_cm⁻¹": 1086, "quartiles_cm⁻¹": [660, 1080, 1360]}, {"axis": "0.00 0.27 0.96", "force_constant_eV/Å²": 15.0, "own_wavenumber_cm⁻¹": 608, "quartiles_cm⁻¹": [270, 300, 710]}]}], "bonds_by_method_Å": {"B#1–H#2": {"r²SCAN": 1.21, "HSE06": 1.213, "PBEsol": 1.226, "RPBE": 1.217}}, "host_crystal": {"primitive_cell_Å": ["2.5040 0.0000 0.0000", "-1.2520 2.1685 0.0000", "0.0000 0.0000 6.6610"], "supercell_matrices": {"96 sites": [[3, 0, 1], [-3, 0, 1], [-2, -4, -1]]}}, "run_times": ["r²SCAN relaxation, force constants and local modes, in VASP, in the small cell (97 atoms): 808 s on 16 vCPUs (Intel Xeon).", "HSE06 relaxation and displacements, in VASP, in the small cell (97 atoms): 893 s on 16 vCPUs (AMD EPYC).", "PBEsol relaxation and displacements, in VASP, in the small cell (97 atoms): 144 s on 16 vCPUs (Intel Xeon).", "RPBE relaxation and displacements, in VASP, in the small cell (97 atoms): 206 s on 16 vCPUs (AMD EPYC).", "r²SCAN single point at another spin, in VASP, in the small cell (97 atoms): 139 s on 16 vCPUs (Intel Xeon)."]}